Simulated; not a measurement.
{"formula": "Sr6Bi2NSe", "space_group": "P2_1/c", "property": "relaxed structure and formation energy", "method": {"name": "r²SCAN+rVV10", "program": "our DFT code"}, "notes": ["A learned potential took the relaxation's first steps, and DFT finished it. No distortion of lower symmetry was looked for, except any that an order of spins or orbitals brings, so the crystal may be unstable against one.", "The values with spin–orbit coupling rest on a further run, with no atom moved. All the others leave it out. In our tests on six compounds, our DFT code and VASP differed by 0.01 eV per atom on average in the coupling's effect on the formation energy.", "The hull is built from a list of measured and predicted phases of these elements, in the same method. Most of those were relaxed by a learned potential and then loosely by DFT, which in a few left the potential's cell as it was.", "Without spin–orbit coupling, which lowers free atoms of Tl, Pb, Bi and Po, the cohesive energy is too high.", "The states at the Fermi level are averaged over about 0.1 eV.", "A label such as Sr1 counts that element's sites, in the structure's order.", "Our list of phases has no other structure of this formula, so none was compared."], "values": {"formation_energy_eV_per_atom": -1.215, "energy_above_hull_meV_per_atom": 110, "cohesive_energy_eV_per_atom": 3.64, "band_gap_eV": 0.0, "states_at_fermi_level_per_eV_per_atom": 0.48, "unenhanced_sommerfeld_coefficient_mJ_per_K2_per_mol_of_atoms": 1.13, "density_g_per_cm3": 5.2, "volume_Å3_per_atom": 33.08, "magnetic_order": "none", "formation_energy_with_spin_orbit_eV_per_atom": -1.201, "band_gap_with_spin_orbit_eV": 0.0, "states_at_fermi_level_with_spin_orbit_per_eV_per_atom": 0.49, "dimensions_of_bonding": 3, "is_polar": false, "nearest_neighbours_Å": {"Sr–N": 2.59, "Sr–Se": 3.0, "Sr–Bi": 3.38}, "neighbours": {"Sr1": "1 N at 2.63 Å, 1 Se at 3.02 Å (N–Sr–Se 153°), 3 Bi (1 at 3.43, 1 at 3.71 and 1 at 3.76 Å) and 4 Sr (2 at 3.69, 1 at 3.70 and 1 at 3.73 Å)", "Sr2": "1 N at 2.61 Å, 1 Se at 3.03 Å, 3 Bi (1 at 3.38, 1 at 3.70 and 1 at 3.80 Å) and 4 Sr at 3.66 to 3.73 Å", "Sr3": "1 N at 2.59 Å, 1 Se at 3.00 Å (N–Sr–Se 157°) and 2 Bi at 3.45 and 3.49 Å", "Bi": "8 Sr at 3.38 to 3.80 Å [1 more Sr at 4.27 Å]", "N": "6 Sr (2 at 2.59, 2 at 2.61 and 2 at 2.63 Å) [NSr₆ octahedron]", "Se": "6 Sr (2 at 3.00, 2 at 3.02 and 2 at 3.03 Å) [SeSr₆ octahedron]"}, "lowest_mixture_of_other_formulas": [{"formula": "Sr3BiN", "space_group": "Pm-3m", "share_of_atoms": 0.5, "formation_energy_eV_per_atom": -1.11, "structure_is_from": "the Materials Project"}, {"formula": "Sr5Bi3", "space_group": "P6_3/mcm", "share_of_atoms": 0.267, "formation_energy_eV_per_atom": -1.096, "structure_is_from": "the Materials Project"}, {"formula": "SrSe", "space_group": "Fm-3m", "share_of_atoms": 0.2, "formation_energy_eV_per_atom": -2.388, "structure_is_from": "the Materials Project"}, {"formula": "Sr", "share_of_atoms": 0.033}], "energy_above_that_mixture_meV_per_atom": 110}, "structure": {"cell": {"a": 7.621, "b": 7.923, "c": 13.335, "beta": 124.75}, "sites": [["Sr", "4e", 0.1469, 0.2241, 0.462], ["Sr", "4e", 0.2408, 0.6864, 0.4627], ["Sr", "4e", 0.302, 0.0178, 0.231], ["Bi", "4e", 0.2327, 0.051, 0.7492], ["N", "2a", 0, 0, 0], ["Se", "2d", 0.5, 0, 0.5]], "relaxed_in": "r²SCAN+rVV10", "before_relaxation": {"source": "a calculated one from the Alexandria database", "space_group": "P2_1/c", "cell": {"a": 7.728, "b": 8.03, "c": 13.48, "beta": 124.92}, "sites": [["Sr", "4e", 0.148, 0.2257, 0.4613], ["Sr", "4e", 0.239, 0.6878, 0.4626], ["Sr", "4e", 0.3026, 0.0185, 0.2308], ["Bi", "4e", 0.2331, 0.0502, 0.7493], ["N", "2a", 0, 0, 0], ["Se", "2d", 0.5, 0, 0.5]]}}, "notes_on_the_results": {"notes": ["The formation energy is relative to fcc Sr (ferromagnetic in r²SCAN+rVV10, unlike the real metal; the moments lower that metal by about 8 meV per Sr atom), rhombohedral Bi, N₂ molecules and trigonal Se.", "No lower state came from starting with parallel or opposed spins."], "on_the_method": {"known_error": "On compounds with a large volume per atom in our tests, it missed measured formation enthalpies by 0.06 eV per atom and volumes by 1.7% on average. Its competing phases and elements may have used any of our builds. Put on one zero, their energies agreed within 0.13 meV per atom in nine of ten, but about one magnetic run in fifty ended in another state."}}, "run_times": {"relaxation_and_ground_state": ["The learned potential PET-MAD, first guess at the structure, which DFT may not use (20 atoms): 10 s on 4 vCPUs (Intel Xeon).", "Our DFT code, r²SCAN+rVV10 single point, 12 runs (20 atoms): from 17 s (60 k-points, light settings) to 3.5 min (60 k-points, spin-polarised, light settings) on 16 vCPUs (Intel Xeon), summing to 11 min.", "Our DFT code, r²SCAN+rVV10 relaxation (20 atoms, 75 k-points, 5 steps): 35 s on 16 vCPUs (Intel Xeon).", "Our DFT code, r²SCAN+rVV10 single point with band energies (20 atoms, 72 k-points, bands at 120 k-points): 40 s on 16 vCPUs (Intel Xeon).", "Our DFT code, r²SCAN+rVV10 single point with density of states (20 atoms, 36 k-points, 288-point k-mesh for the density of states): 31 s on 16 vCPUs (Intel Xeon).", "Our DFT code, r²SCAN+rVV10+SOC single point with density of states (20 atoms, 36 k-points, 288-point k-mesh for the density of states): 2.8 min on 16 vCPUs (Intel Xeon).", "Together these used 4.2 vCPU-hours."]}}